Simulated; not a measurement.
{"formula": "BaCa2Au9", "space_group": "R-3m", "property": "relaxed structure and formation energy", "method": {"name": "r²SCAN", "program": "our DFT code", "known_error": "On alloys and other crystals with few anions or none in our tests, it missed measured formation enthalpies by 0.05 eV per atom and volumes by 1.5% on average. Its competing phases and elements may have used any of our builds. Put on one zero, their energies agreed within 0.13 meV per atom in nine of ten, but about one magnetic run in fifty ended in another state."}, "notes": ["A learned potential took the relaxation's first steps, and DFT finished it. No distortion of lower symmetry was looked for, except any that an order of spins or orbitals brings, so the crystal may be unstable against one.", "The values with spin–orbit coupling rest on a further run, with no atom moved. All the others leave it out. In our tests on six compounds, our DFT code and VASP differed by 0.01 eV per atom on average in the coupling's effect on the formation energy.", "The hull is built from a list of measured and predicted phases of these elements, in the same method. Most of those were relaxed by a learned potential and then loosely by DFT, which in a few left the potential's cell as it was.", "In our tests the cohesive energies of 22 transition metals missed by 0.4 eV per atom on average, and a compound carries its elements' errors in proportion.", "The states at the Fermi level are averaged over about 0.1 eV.", "A label such as Au1 counts that element's sites, in the structure's order.", "The formation energy is relative to bcc Ba, fcc Ca and fcc Au.", "Our list of phases has no other structure of this formula, so none was compared."], "values": {"formation_energy_eV_per_atom": -0.593, "energy_above_hull_meV_per_atom": 39, "cohesive_energy_eV_per_atom": 3.68, "band_gap_eV": 0.0, "states_at_fermi_level_per_eV_per_atom": 0.36, "unenhanced_sommerfeld_coefficient_mJ_per_K2_per_mol_of_atoms": 0.84, "density_g_per_cm3": 12.71, "volume_Å3_per_atom": 21.67, "magnetic_order": "none", "formation_energy_with_spin_orbit_eV_per_atom": -0.604, "band_gap_with_spin_orbit_eV": 0.0, "states_at_fermi_level_with_spin_orbit_per_eV_per_atom": 0.38, "dimensions_of_bonding": 3, "is_polar": false, "nearest_neighbours_Å": {"Au–Au": 2.78, "Ca–Au": 3.27, "Ba–Au": 3.29}, "neighbours": {"Ba": "18 Au (6 at 3.29 and 12 at 3.72 Å) and 2 Ca at 3.99 Å", "Ca": "12 Au (6 at 3.27, 3 at 3.28 and 3 at 3.35 Å), 3 Ca at 3.52 Å and 1 Ba at 3.99 Å", "Au1": "6 Au at 2.78 Å and 6 Ca at 3.35 Å [icosahedron]", "Au2": "9 Au (3 at 2.88, 3 at 2.92 and 3 at 3.29 Å) and 3 Ba at 3.29 Å", "Au3": "7 Au at 2.78 to 2.92 Å, 3 Ca (2 at 3.27 and 1 at 3.28 Å) and 2 Ba at 3.72 Å [icosahedron]"}, "lowest_mixture_of_other_formulas": [{"formula": "Ca2Au7", "space_group": "Cmcm", "share_of_atoms": 0.75, "formation_energy_eV_per_atom": -0.571, "structure_is_by_analogy": true}, {"formula": "BaAu2", "space_group": "P6/mmm", "share_of_atoms": 0.25, "formation_energy_eV_per_atom": -0.816, "structure_is_from": "the Materials Project"}], "energy_above_that_mixture_meV_per_atom": 39}, "structure": {"cell": {"a": 5.707, "c": 27.666}, "sites": [["Ba", "3a", 0, 0, 0], ["Ca", "6c", 0, 0, 0.1443], ["Au", "3b", 0, 0, 0.5], ["Au", "6c", 0, 0, 0.3329], ["Au", "18h", 0.1646, 0.8354, 0.2471]], "relaxed_in": "r²SCAN", "before_relaxation": {"source": "a calculated one from the Alexandria database", "space_group": "R-3m", "cell": {"a": 5.755, "c": 28.086}, "sites": [["Ba", "3a", 0, 0, 0], ["Ca", "6c", 0, 0, 0.1447], ["Au", "3b", 0, 0, 0.5], ["Au", "6c", 0, 0, 0.3329], ["Au", "18h", 0.1646, 0.8354, 0.2469]]}}, "notes_on_the_results": {"notes": ["No lower state came from starting with parallel spins."]}, "run_times": {"relaxation_and_ground_state": ["The learned potential PET-MAD, first guess at the structure, which DFT may not use (12 atoms): 13 s on 4 vCPUs (AMD EPYC).", "Our DFT code, r²SCAN single point, 5 runs (12 atoms): from 14 s (32 k-points, spin-polarised) to 29 s (392 k-points) on 4 vCPUs, summing to 1.8 min.", "Our DFT code, r²SCAN relaxation, 2 runs (12 atoms): 11 s (196 k-points, 5 steps) and 12 s (392 k-points, 4 steps) on 16 vCPUs (AMD EPYC).", "Our DFT code, r²SCAN single point with band energies (12 atoms, 196 k-points, bands at 98 k-points): 13 s on 16 vCPUs (AMD EPYC).", "Our DFT code, r²SCAN single point with density of states (12 atoms, 108 k-points, 864-point k-mesh for the density of states): 13 s on 16 vCPUs (AMD EPYC).", "Our DFT code, r²SCAN+SOC single point with density of states (12 atoms, 108 k-points, 864-point k-mesh for the density of states): 44 s on 16 vCPUs (AMD EPYC).", "Together these used 33 vCPU-minutes."]}}